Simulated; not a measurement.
{"step": "SiI3N(CH3)2* → N(CH3)2* + SiI3*", "face": "C49-TiSi₂(021)", "about": "Part of a network of reactions for the thermal atomic layer deposition of TiSi2 on itself. The slab was cut from the crystal at rev-vdW-DF2's lattice (a = 3.537, b = 13.585, c = 3.572 Å), and is 8.6 Å thick, with its lowest 56% of atoms held and Si outermost. In rev-vdW-DF2 it had the lowest surface energy, by only 0.1%, of 34 endings of 9 low-index faces that aren't polar, each in its smallest cell, at chemical potentials midway between those of the film's equilibria with its two neighbouring solids. In rev-vdW-DF2's tests of this slab with Cl, CO and an adatom, a finer k-mesh than the energies' moved an energy of adsorption by up to 0.010 eV (0.7%), a wider cell (where the site was the same) by 0.01 eV (0.8%), and more held layers by 0.04 eV (3.3%), where the percentages are of those energies' mean size. By rev-vdW-DF2's static energies this ending would take up more Si even at the film's Si-poor limit, so a lone fragment here binds to a face that would probably be partly covered. The solid TiSi2 of a cycle's reactions is the usual form, against which this one's static energy is -0.015 eV an atom in rev-vdW-DF2. The film is taken to be this form of the crystal, though it may grow in another, or be amorphous.", "method": "Plane-wave PAW DFT in our DFT code. rev-vdW-DF2 made the structures and vibrations, from starts that learned potentials proposed, and r²SCAN+rVV10, optB88-vdW and RPBE are single points on those structures. optB88-vdW is close kin to rev-vdW-DF2, so their agreement shows little, and RPBE has no dispersion, so it binds large fragments too weakly. A star marks what is adsorbed. Each fragment is alone in its cell on a clean face, where a film that grows is crowded and rough. Energies are electronic, with no zero-point energy unless they say so. The slab is Ti30Si60, with its lowest 50 atoms held, in a cell of 1.36 nm² by 27.5 Å, with a dipole correction. Its k-mesh is 2×2 shifted for structures and 3×3 for energies, which are extrapolated from a Gaussian smearing of 0.2 eV. Each energy had a search for lower electronic states. rev-vdW-DF2's also tested for a magnet, and the other methods have spin only where it found one. Wavenumbers are with the slab held still, so by the reduced mass the stretch of a bond to one of its atoms is too low, by up to about half where that atom is much the lighter. Reactants and products are each at their lowest found, and apart, from runs that aren't among those timed here. For a metal complex that any cycle doses, a whole silane, H2, O2, O3 and N2O, that is only among the forms in which it lands from the gas. Free molecules and solids were relaxed in rev-vdW-DF2 too, in cells and meshes of their own, and each method has one cutoff for them and the slab. Atoms count as bonded within 1.22 times the sum of their covalent radii plus 0.1 Å, and hollows of different stacking aren't told apart.", "search": "The learned potential PET-MAD began 36 scans and 80 guesses with the bonds half made, and refined the lowest. Another learned potential climbed from 32 copies of the lowest tops. DFT tried 1 of the lowest paths, and a lower one may exist. Moves between sites and conformers are taken to be faster than the step. One calculator jumped between all these structures, which is the likely cause of any warning on its trajectory's energy.", "known_errors": ["Against 15 barriers of small molecules on Ru, Rh, Ir and NiAl, derived from measurements (three are those of functionals that match molecular beams, one of them RPBE), the mean absolute error was 0.41 eV (46% of the mean size) in rev-vdW-DF2, 0.50 (55%) in r²SCAN+rVV10, 0.35 (39%) in optB88-vdW and 0.16 (18%) in RPBE. On average rev-vdW-DF2 put the 7 from the gas 0.56 eV (77%) too low, the 5 splittings on the surface 0.29 eV (31%) too low and the 3 recombinations 0.28 eV (22%) too high. In rev-vdW-DF2, 29 differences between them of over 0.2 eV (0.87 on average) were 58% off, and 86% had the right sign. So rev-vdW-DF2 missed our pass mark (0.2 eV and 25%, with differences under 50% off and 85% right in sign). RPBE met it. Trends between faces are barely tested. No measured case had a halogen, a precursor or a large ligand, or was on Mo or a silicide.", "A random 162 steps were searched again on PET-MAD alone, about three times as hard and from another seed. In rev-vdW-DF2 its top was over 0.1 eV lower (about 14% of a typical barrier) in 24, and that much higher in 11. Only 10 of the lower ones were converged saddles that lead to the products, and those were at most 0.5 eV lower.", "As a test of the program alone, VASP made r²SCAN+rVV10 single points on the same structures for 1099 steps of smaller fragments without spin. Its barriers differed from our DFT code's by a mean 0.004 eV (0.6% of their mean size), and by at most 0.03."], "outcome": "On the lowest proposed path DFT couldn't converge this step's saddle, so the barrier is only an estimate, which may be too high or too low. The top is no stationary point: DFT relaxed it with its reacting coordinates held where PET-MAD's path was highest, and with springs on any other bond within the adsorbate that was about to part. Its distances from the slab were held too, as a first relaxation slid away from that point or was otherwise unsound. ", "in_rev-vdW-DF2": {"apart": {"SiI3N(CH3)2*": "I to 1 Si and 1 Ti", "N(CH3)2*": "N to 1 Si and 1 Ti", "SiI3*": "I to 1 Si and 1 Ti; Si to 1 Si and 1 Ti; I to 1 Si and 2 Ti"}, "at_the_top": {"bonds_to_the_slab_Å": {"N5–Si(s)": [1.91]}, "own_bonds_Å": {"C1–N5": 1.49, "N5–C6": 1.49, "N5–Si10": 2.34, "Si10–I11": 2.5, "Si10–I12": 2.48, "Si10–I13": 2.49}, "bader_charge_e": -0.45, "bader_charges_e": {"C1": 0.25, "N5": -1.3, "C6": 0.25, "Si10": 1.24, "I11": -0.34, "I12": -0.37, "I13": -0.34}, "work_function_eV": {"clean": 4.95, "with_it": 4.44}, "largest_move_of_a_slab_atom_Å": 0.22, "wavenumbers_cm-1": "164i 6 19 27 29 33 47 56 64 82 98 193 198 229 237 252 269 297 371 378 465 854 989 1063 1098 1117 1186 1385 1403 1407 1421 1427 1441 2899 2910 2972 2983 3009 3020"}}, "notes": ["SiI3N(CH3)2* is taken as it lands from the gas, with no full bond from its Si to the slab. A form with one may be much lower, and may be the one in which it lands on another face.", "In RPBE the reactant lies above the free molecule at this structure, so that method's rates here mean little."], "notes_on_the_results": {"doubts": ["SiI3* moves an atom of the slab by 1.19 Å, so it doesn't simply lie on the face as that was cut."]}, "run_times": ["a search for a fragment's poses with the learned potential PET-MAD (103 atoms): 801 s on 16 vCPUs (Intel Xeon).", "a search for a step's saddles with the learned potential PET-MAD (103 atoms): 5,978 s on 16 vCPUs (Intel Xeon).", "rev-vdW-DF2 search for a saddle and its ends in our DFT code, with the learned potential PET-MAD choosing the steps (103 atoms): 9,587 s on 16 vCPUs (Intel Xeon).", "rev-vdW-DF2 relaxation of a slab in our DFT code (90 atoms): 52 s on 16 vCPUs (Intel Xeon).", "rev-vdW-DF2 single point on a slab in our DFT code, with a search for lower electronic states, 3 runs (90 to 103 atoms): 22 to 1,009 s each on 16 vCPUs (AMD EPYC, Intel Xeon).", "r²SCAN+rVV10 single point on a slab in our DFT code, with a search for lower electronic states, 2 runs (90 to 103 atoms): 124 to 268 s each on 16 vCPUs (AMD EPYC, Intel Xeon).", "optB88-vdW single point on a slab in our DFT code, with a search for lower electronic states, 2 runs (90 to 103 atoms): 68 to 74 s each on 16 vCPUs (AMD EPYC, Intel Xeon).", "RPBE single point on a slab in our DFT code, with a search for lower electronic states, 2 runs (90 to 103 atoms): 38 to 88 s each on 16 vCPUs (AMD EPYC, Intel Xeon).", "searches for saddles and their ends with a learned potential, and not DFT (103 atoms): 41 s on one shared H100.", "rev-vdW-DF2 relaxation of a held top in our DFT code, with the learned potential PET-MAD choosing the steps (103 atoms): 103 s on 16 vCPUs (Intel Xeon).", "rev-vdW-DF2 force constants of an adsorbate by finite differences in our DFT code, 3 runs (103 atoms): 378 to 1,012 s each on 16 vCPUs (AMD EPYC, Intel Xeon)."]}